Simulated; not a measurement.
{"formula": "MnAu2F8", "space_group": "P2_1/c", "property": "electronic permittivity and Born charges", "method": {"name": "HSE06 perturbation theory, with the ions held, on the structure from r²SCAN+U (U = 1.7 eV on Mn), in its magnetic order", "program": "dft", "known_error": "In our tests of HSE06 on 15 magnetic insulators, beside four in which it gave no value or didn't finish, the electronic permittivity was typically 6% from the measured one, and no crystal's mean error was much over 10%, except in two compounds of Eu, whose values were 20 and 51% too high."}, "notes": ["The indices and the reflectance, at normal incidence, hold well below the gap and above the vibrations, and the polarisability is by Clausius and Mossotti's relation. A single permittivity is a mean over directions, and the single index and the reflectance follow from the mean electronic permittivity. The principal indices are listed lowest first, and the birefringence is their spread.", "Tensors have x along a and y in the plane of a and b, and a Born tensor is that of the atom at its site's listed position, with a row for each direction of the field. An element's sites are numbered in the structure's order.", "The structure's stability wasn't tested in HSE06.", "The values leave out spin–orbit coupling.", "The remaining notes are on the crystal's structure and ground state.", "In our tests on five chlorides and bromides, the gap in r²SCAN with a U was up to 1.5 eV too narrow. We have tested no fluoride, whose gap may be several eV too narrow.", "r²SCAN+U can choose the wrong magnetic order, or give one to a crystal that really has none."], "structure": {"cell": {"a": 5.644, "b": 5.527, "c": 11.07, "beta": 110.07}, "sites": [["Mn", "2a", 0, 0, 0], ["Au", "4e", 0.3681, 0.2008, 0.3358], ["F", "4e", 0.0715, 0.1012, 0.1928], ["F", "4e", 0.1732, 0.2004, 0.4524], ["F", "4e", 0.3325, 0.6963, 0.5238], ["F", "4e", 0.4417, 0.6974, 0.2777]], "relaxed_in": "r²SCAN+U (U = 1.7 eV on Mn)", "starting_structure": "a guess, made by putting other elements into another crystal's structure, and relaxing or resizing it with learned potentials"}, "values": {"electronic_permittivity": 2.8, "refractive_index": 1.67, "principal_refractive_indices": [1.507, 1.717, 1.786], "birefringence": 0.279, "reflectance_below_the_gap": 0.064, "electronic_polarisability_Å3_per_formula_unit": 14.5, "electronic_permittivity_tensor": [[3.03, 0, 0.11], [0, 2.27, 0], [0.11, 0, 3.11]], "born_charges_e": [{"site": "Mn", "mean": 2.65, "tensor": [[2.86, 0.28, 0.25], [-0.06, 2.22, 0.18], [0.13, -0.38, 2.88]]}, {"site": "Au", "mean": 2.4, "tensor": [[2.83, 0.32, -0.04], [0.24, 1.42, 0.51], [0.02, 0.39, 2.95]]}, {"site": "F1", "mean": -0.98, "tensor": [[-0.87, -0.25, -0.69], [-0.23, -0.58, -0.48], [-0.54, -0.37, -1.5]]}, {"site": "F2", "mean": -0.99, "tensor": [[-1.38, 0.3, 0.67], [0.22, -0.62, -0.06], [0.67, -0.14, -0.96]]}, {"site": "F3", "mean": -0.96, "tensor": [[-1.07, -0.38, -0.58], [-0.35, -0.64, -0.24], [-0.71, -0.38, -1.19]]}, {"site": "F4", "mean": -0.79, "tensor": [[-0.94, 0.01, 0.52], [-0.06, -0.7, 0.06], [0.5, 0.01, -0.74]]}]}, "ground_state": {"method": "r²SCAN+U", "program": "dft", "energy_above_hull_meV_per_atom": 14, "magnetic_order": "antiferromagnetic"}, "run_times": {"this_property": ["HSE06 single point (44 atoms, 12 k-points, spin-polarised): 58 s on 16 vCPUs (AMD EPYC).", "HSE06 DFPT permittivity and Born charges with their ground state (44 atoms, 12 k-points, further k-points of its own for the field's response, spin-polarised): 48 min on 32 vCPUs (Intel Xeon).", "Together these used 26 vCPU-hours."]}}